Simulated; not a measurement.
{"formula": "YCrF6", "space_group": "Fm-3m", "property": "magnetocrystalline anisotropy and orbital moments", "method": {"name": "r²SCAN with spin–orbit coupling, in the projected form, by second variation", "program": "dft", "known_error": "On insulators with first-row d³ or high-spin d⁵ ions in our tests, it missed the measured anisotropy by up to 0.35 meV per magnetic atom. On eight of those in the DFT code, second variation missed by up to 0.13 meV, which was half of that crystal's measured value, and gave the wrong sign for one with a tiny anisotropy. r²SCAN has no unique form for spins that can tilt. On 60 random magnets with small cells, in the DFT code but with older PAW data and coarser k-meshes, the spin–orbit part in its multicollinear form, which we trust less, differed from the projected form's by a median of 21%, and had the other sign for 6. In the projected form, second variation came within 10% of self-consistent runs for 56 of the 58 of those that had both."}, "notes": ["These values belong to the calculated collinear order, which may well not be the real one, and another order would have others.", "Spin–orbit coupling is added to the collinear state by second variation. In r²SCAN the spin moments within atomic spheres are Cr ±2.39 μB. This calculation leaves out the U, so its moments and gap differ from the ground state's. Without spin–orbit coupling, and on a rough k-mesh, the gap is about 3.6 eV.", "The anisotropy is for 0 K, and includes the dipolar energy. We haven't tested the orbital moments against measurements.", "The remaining notes are on the crystal's structure and ground state.", "In our tests on five chlorides and bromides, the gap in r²SCAN with a U was up to 1.5 eV too narrow. We have tested no fluoride, whose gap may be several eV too narrow.", "r²SCAN+U can choose the wrong magnetic order, or give one to a crystal that really has none."], "caution": "Some of these results are doubtful; see the notes after them.", "values": {"anisotropy_constant_MJ_per_m3": -0.014, "anisotropy_energy_meV_per_magnetic_atom": -0.012, "easy_plane_at_right_angles_to": "c", "direction_is_clear_of_the_known_error": false, "orbital_moments_μB": {"spins along c": {"Cr": -0.027}, "spins along a": {"Cr": -0.027}}}, "structure": {"cell": {"a": 8.153}, "sites": [["Y", "4a", 0, 0, 0], ["Cr", "4b", 0.5, 0.5, 0.5], ["F", "24e", 0.266, 0, 0]], "relaxed_in": "r²SCAN+U (U = 1 eV on Cr)", "starting_structure": "a calculated one, made by putting other elements into a structure from the Materials Project or the Crystallography Open Database and relaxing it with the learned potential PET-OMat"}, "ground_state": {"method": "r²SCAN+U", "program": "dft", "energy_above_hull_meV_per_atom": 47, "magnetic_order": "antiferromagnetic"}, "notes_on_the_results": {"notes": ["In the calculated order, spins are opposed in 2/3 of the Cr–Cr pairs at 5.77 Å and in none at 8.15 Å. The real crystal's pattern can be another.", "The spins come out lying in the plane at right angles to c. Along c they cost 0.0117 meV per magnetic atom more, so K = −0.0138 MJ/m³. K is less than semilocal functionals usually miss by in an insulator, so which direction is easier isn't settled. The order has less symmetry than the crystal, and this is for the domain whose spins are reversed by the shortest step along [011] and kept by that along [110].", "In meV per magnetic atom, the energy along a less that along c is made of +0.0000 from spin–orbit coupling in second variation and −0.0117 from the dipolar fields between the atoms (without a sample's shape). Half the change in each element's spin–orbit energy is Y −0.0002, Cr +0.0001, F +0.0000. That splits what two elements cause together equally between them, and would add up to the first part if second order were exact.", "Orbital moments are means over a site's atoms, projected on orthogonalised (Löwdin) atomic orbitals, in second variation, and positive where parallel to the atom's spin.", "The dipolar part is summed over the spin density of the run without spin–orbit coupling. It leaves out each atom's field on itself, taking an atom to be all the points that lie nearest to it.", "In its projected form, r²SCAN sees the spin density only along the direction that is being tested, so a tilt of the spins away from that direction has no exchange field.", "The finest k-mesh has 256 points, with a smearing of 0.05 eV. The directions are compared by their free energies at that smearing. The PAW data and the cutoff, of 627 eV, are the defaults of the DFT code."]}, "run_times": {"this_property": ["r²SCAN single point (16 atoms, 32 k-points, spin-polarised): 25 s on 4 vCPUs (Intel Xeon).", "NumPy and SciPy, dipolar sum over the spin density: 22 s on 4 vCPUs (Intel Xeon).", "r²SCAN single point with force-theorem magnetic anisotropy, continued from the converged state, 2 runs (16 atoms, 32 k-points, spin-polarised): 62 s and 2.2 min (256-point k-mesh for the non-self-consistent bands) on 4 vCPUs (Intel Xeon).", "Together these used 16 vCPU-minutes."]}}